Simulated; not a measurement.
{"formula": "Y2Rh3PtIn2", "space_group": "P3m1", "property": "orbital make-up of the electronic states", "method": {"name": "r²SCAN, with Löwdin's projections of the states", "program": "our DFT code", "known_error": "In our tests on 61 crystals, our DFT code and VASP agreed within 0.05 eV on a centre and 1 point on a share nine times in ten, but another choice of orbitals often changes a share by 10 to 60% of itself, and typically moves a centre by 0.1 eV, or by 0.3 for an early metal's d and 0.7 for a metal's p."}, "notes": ["Our DFT code projects the states on free atoms' orbitals, made orthogonal by Löwdin's method, and our own script averages over energy, so counts and shares are approximate.", "A shell's centre is the mean energy of the middle 80% of its filled states, over all its element's atoms, and its marks are the means around their 10% and 90% points. Its count includes its share of the bonds, so a formally empty shell has one too.", "Energies are from the Fermi level, and states are counted down to −12 eV, or −17 for Y 4d, In 5s and In 5p. A shell may have gaps between its marks, so its centre is a mean and needn't be a level. Weight in a distant band can pull a mark far out, and the centre too.", "Densities of states are of both spins, and are converged to about 5%, except beside narrow peaks and in dips. Those at the Fermi level are averaged over about 0.1 eV, so beside a steep edge they take in its tail.", "The rest of the states lies in shells that aren't named, such as most elements' outer s, or in no orbital, as between the atoms. Most metals' empty p shells aren't projected on, so their neighbours' counts and shares take in part of that weight.", "The d shell of Y is wide enough to take in part of the neighbours' states, so its weight in the filled states and at the Fermi level can be too high.", "These states are calculated without spin–orbit coupling, which would split In 5p and Pt 5d."], "values": {"filled_shells": {"Y 4d": {"electrons_per_atom": 1.9, "centre_eV": -2.46, "lower_mark_eV": -5.4, "upper_mark_eV": -0.4}, "Rh 4d": {"electrons_per_atom": 8.5, "centre_eV": -1.95, "lower_mark_eV": -3.6, "upper_mark_eV": -0.6}, "Pt 5d": {"electrons_per_atom": 9.0, "centre_eV": -3.21, "lower_mark_eV": -4.3, "upper_mark_eV": -1.4}, "In 5s": {"electrons_per_atom": 1.2, "centre_eV": -6.11, "lower_mark_eV": -7.5, "upper_mark_eV": -1.5}, "In 5p": {"electrons_per_atom": 2.0, "centre_eV": -3.07, "lower_mark_eV": -5.0, "upper_mark_eV": -0.7}}, "states_at_the_fermi_level_per_eV_per_atom": 0.52, "mean_states_per_eV_per_atom_in_ranges_from_the_fermi_level": {"−1.5 to 0 eV": 1.07, "−0.3 to 0 eV": 0.58, "0 to 0.3 eV": 0.52, "0 to 1.5 eV": 0.49}, "shares_at_the_fermi_level_percent": {"Rh 4d": 35, "Y 4d": 25, "In 5p": 19, "Pt 5d": 4, "In 5s": 3, "the rest": 15}, "states_at_the_fermi_level_per_eV_per_atom_of_its_element": {"Y 4d": 0.51, "Rh 4d": 0.48, "Pt 5d": 0.17, "In 5s": 0.056, "In 5p": 0.4}}, "structure": {"cell": {"a": 4.508, "c": 8.882}, "sites": [["Y", "1a", 0, 0, 0], ["Y", "1b", "1/3", "2/3", 0.4949], ["Rh", "1a", 0, 0, 0.3352], ["Rh", "1a", 0, 0, 0.659], ["Rh", "1b", "1/3", "2/3", 0.1622], ["Pt", "1b", "1/3", "2/3", 0.838], ["In", "1c", "2/3", "1/3", 0.248], ["In", "1c", "2/3", "1/3", 0.7404]], "relaxed_in": "r²SCAN", "starting_structure": "a calculated one from the Open Quantum Materials Database"}, "ground_state": {"method": "r²SCAN", "program": "our DFT code", "energy_above_hull_meV_per_atom": 100, "magnetic_order": "none"}, "notes_on_the_results": {"notes": ["Within 1.5 eV of the Fermi level the density of states, per eV and atom and averaged over about 0.1 eV, is highest (1.50) at −1.15 eV. It stays above half of that from −2.98 to −0.28 eV, which reaches beyond those 1.5 eV. Within 1.5 eV of the Fermi level it is lowest (0.20) at the upper end of that range."]}, "run_times": {"this_property": ["Our DFT code, r²SCAN single point with density of states (8 atoms, 324 k-points, 2,312-point k-mesh for the density of states): 17 s on 16 vCPUs (AMD EPYC)."]}}